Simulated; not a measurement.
{"formula": "LaAg3(CN)6·3H2O", "space_group": "P6_3/mcm", "property": "lattice thermal conductivity", "of": {"temperature_K": 600}, "method": {"name": "the phonons' Boltzmann equation with three-phonon, four-phonon and isotope scattering, and wave-like tunnelling between branches, on forces from r²SCAN+rVV10", "program": "The DFT code, phono3py 4.13 and FourPhonon 1.3, with our own scripts for the force constants", "known_error": "In our tests near 300 K, some in PBEsol, crystals that were too anharmonic for this method or had imaginary modes came out at 0.3 to 4 times the measured value."}, "notes": ["Wavevectors q are in the reciprocal axes of the conventional cell.", "The remaining notes are on the crystal's structure and ground state.", "r²SCAN+rVV10 puts Cu's and Ag's filled d levels too high, so such a compound's gap is typically 0.6 to 1.1 eV too narrow, and can close."], "caution": "Some of these results are doubtful; see the notes after them.", "values": {"conductivity_W_per_m_K": null}, "structure": {"cell": {"a": 6.389, "c": 19.421}, "sites": [["Ag", "6f", 0.5, 0, 0], ["La", "2a", 0, 0, 0.25], ["C", "12k", 0.3563, 0, 0.0939], ["O", "6g", 0.6112, 0, 0.25], ["N", "12k", 0.279, 0, 0.148], ["H", "12k", 0.4797, 0, 0.7098]], "relaxed_in": "r²SCAN+rVV10", "starting_structure": "a measured one from the Crystallography Open Database"}, "ground_state": {"method": "r²SCAN+rVV10", "program": "dft", "energy_above_hull_meV_per_atom": 321, "magnetic_order": "none"}, "notes_on_the_results": {"notes": ["The conductivity isn't settled, since at 600 K the calculated widths of its phonons are on average 88.1% of their frequencies, counting none as over 100%, and we trust this perturbation theory only up to 8%. Without four-phonon scattering, whose calculated rates are unsure once they are so high, the mean width would be 11.2%. The fitted force constants give no imaginary phonon.", "The solution itself came to 1.30 W/(m K), as a mean over directions. That and the figures below may be far off, and count as no values. In our tests, crystals that were too anharmonic mostly came out at 0.4 to 0.9 times their measured conductivities, but CuI at 4 times. The force constants were fitted to the forces in 28 randomly displaced supercells, with Born charges found by perturbation theory with r²SCAN.", "By direction, the solution came to 0.58 W/(m K) in the plane of a and b, and 2.74 along c.", "The heat capacity is 2.39 MJ/(m³ K). In displacements as large as classical thermal motion's, the cubic forces are 27% of the harmonic ones. The strongest bonds set that figure, which says little of a loosely held atom. Over all the modes, most of which carry little heat, the phonons' widths are on average 88.1% of their frequencies, and would be 11.2% without four-phonon scattering. Four-phonon collisions make 82% of the scattering of those that carry the heat.", "Half of the heat is carried by phonons below 54 cm⁻¹, and nine tenths below 188, in a spectrum that reaches 3657 and whose widest gap runs from 2214 to 3559. Half is carried by free paths of over 0.16 nm, in modes that hold 2.1% of the heat capacity. Half is carried by phonons that are faster than 1.5 km/s, and half by those that live longer than 0.11 ps. These medians follow whichever modes still carry the heat, so more scattering can raise them. Those figures are of the mean over directions. In the worst one, half of the heat is carried by modes that hold 1.4% of the heat capacity, and the carriers' velocities have a median component that way of 0.75 km/s, and their lifetimes a median of 0.14 ps. In the best, those are 0.67%, 1.9 km/s and 0.09 ps.", "By frequency, in steps of 25 cm⁻¹ from zero, the shares of the heat are 17, 31, 17, 8, 7, 3, 5, 6, 0 and 1%, with 4% above 250. By branch, counted from the lowest at each wavevector, the first 6 carry 11, 11, 2, 6, 3 and 1%, and the other 144 together 66%.", "These are the 8 modes with the largest shares of the heat on this mesh of 75 wavevectors, each with its number of equivalent wavevectors, its frequency, speed and lifetime, and their joint share: branch 11 at q = (0, 0, 1/3), ×2, 49 cm⁻¹, 5.3 km/s, 0.37 ps, 9.1%; branch 1 at q = (0, 0, 1/3), ×2, 13 cm⁻¹, 2.0 km/s, 1.8 ps, 5.2%; branch 2 at q = (0, 0, 1/3), ×2, 13 cm⁻¹, 2.0 km/s, 1.8 ps, 5.2%; branch 15 at q = (2/5, 1/5, 1/3), ×12, 59 cm⁻¹, 2.7 km/s, 0.09 ps, 3.6%; branch 4 at q = (1/5, 0, 0), ×6, 32 cm⁻¹, 1.6 km/s, 0.26 ps, 3.4%; branch 19 at q = (2/5, 1/5, 1/3), ×12, 68 cm⁻¹, 3.8 km/s, 0.04 ps, 3.1%; branch 2 at q = (1/5, 0, 1/3), ×12, 22 cm⁻¹, 1.1 km/s, 0.22 ps, 2.5%; branch 1 at q = (1/5, 0, 1/3), ×12, 22 cm⁻¹, 0.91 km/s, 0.33 ps, 2.5%. The modes nearest Γ also stand for the longer waves that the mesh misses, so their shares, and those of the lowest frequencies, depend on the mesh. The four-phonon rates are sampled at random, so the lifetime and share of a mode that is scattered mostly that way can be far off.", "It would be 15% higher without four-phonon scattering, the same with one isotope of each element, and the same by relaxation times. Tunnelling between modes gives 98% of it, or 1.3 W/(m K), which is left out of the shares of the heat above. In grains of 100 nm, whose walls scatter every phonon, it is 1.30 W/(m K), or 100% as much. That includes 1.3 W/(m K) of tunnelling, which was calculated again with the walls' scattering added to the modes' widths. Of the heat in those grains, tunnelling aside, half is carried below 56 cm⁻¹ and nine tenths below 188, and the lowest three branches carry 24%. With tunnelling, the conductivity within such a grain is 0.58 W/(m K) along a, 0.58 along b and 2.74 along c. Tunnelling isn't calculated again for the mean values without four-phonon scattering and with one isotope of each element, but is held at 1.3 W/(m K).", "By the fitted force constants, the lowest optical mode at Γ is 27 cm⁻¹, moving the atoms mostly perpendicular to c, with 93% of its kinetic energy on Ag; and the lowest mode of the waves that double the cell, at A, is 18 cm⁻¹, moving the atoms mostly perpendicular to c, with 59% of its kinetic energy on Ag, 15% on La, 11% on N and 10% on C. Under 40 cm⁻¹ the fit can be off by tens of cm⁻¹, and can hide a weak instability. A mode can be low because its atoms are heavy, so these shares needn't show which atom is held most loosely.", "At 600 K its phonons are strongly damped. Heat then also shifts their frequencies, which is left out, and can change the value by a third or more. The widths and the four-phonon share may be too high, and the conductivity too low, since the crystal has stiff bonds, with phonons up to 3657 cm⁻¹, and where such bonds swing, as in a molecular ion, this method can overstate four-phonon scattering. Hydrogen's zero-point motion is large, and its effect on the force constants is left out. In our test, r²SCAN gave LiH 1.5 times its measured conductivity, and NaH 3 times a pressed pellet's.", "A separate calculation of its harmonic spectrum, by frozen waves, found no imaginary mode at its own wavevectors.", "The remaining notes are on the crystal's structure and ground state.", "Its volume ends 7% smaller than in the measured structure from which it began."]}, "run_times": {"this_property": ["Drawing of randomly displaced supercells: 4 s on 4 vCPUs (AMD EPYC).", "r²SCAN+rVV10 single point, 32 runs: from 15 s (150 atoms, 2 k-points) to 58 s (250 atoms, 2 k-points) on 16 vCPUs, summing to 14 min.", "r²SCAN DFPT permittivity and Born charges with their ground state (50 atoms, 50 k-points, further k-points of its own for the field's response): 56 s on 16 vCPUs (AMD EPYC).", "phono3py and FourPhonon, phonon Boltzmann transport with three-phonon scattering and randomly sampled four-phonon processes, after a fit of force constants to given forces (50 atoms, 75 three-phonon q-points): 6.4 min on 16 vCPUs (AMD EPYC).", "Together these used 5.8 vCPU-hours."]}}